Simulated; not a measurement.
{"formula": "Y9AlGe3S21", "space_group": "R3", "property": "electric field gradients and quadrupole couplings", "method": {"name": "r²SCAN", "program": "dft", "known_error": "In our tests on 74 crystals, 83 quadrupole couplings of various elements lay typically 10% from the measured ones, and within 25% four times in five, though small ones can be far off."}, "notes": ["The gradients are for atoms at rest. Vzz is the tensor's principal value of largest size. A coupling is the size of eQVzz/h, for the isotope's tabulated quadrupole moment Q (Stone, IAEA, INDC(NDS)-0833, 2021). A site's number counts its element's sites in the structure's order.", "The remaining notes are on the crystal's structure and ground state.", "The gap in r²SCAN is typically 20 to 30% too narrow, by our tests."], "caution": "Some of these results are doubtful; see the notes after them.", "values": {"sites": {"Y1": {"Vzz_1e21_V_per_m2": -6.16, "asymmetry": 0.8}, "Y2": {"Vzz_1e21_V_per_m2": -6.51, "asymmetry": 0.2}, "Y3": {"Vzz_1e21_V_per_m2": -4.66, "asymmetry": 0.63}, "Y4": {"Vzz_1e21_V_per_m2": -5.15, "asymmetry": 0.42}, "Y5": {"Vzz_1e21_V_per_m2": -6.22, "asymmetry": 0.38}, "Y6": {"Vzz_1e21_V_per_m2": -5.85, "asymmetry": 0.92}, "Al1": {"Vzz_1e21_V_per_m2": 0.33, "asymmetry": 0.0, "Vzz_axis": "along c", "isotope": "27Al", "quadrupole_coupling_size_MHz": 1.17, "highest_NQR_line_MHz": 0.35}, "Al2": {"Vzz_1e21_V_per_m2": 0.37, "asymmetry": 0.0, "Vzz_axis": "along c", "isotope": "27Al", "quadrupole_coupling_size_MHz": 1.3, "highest_NQR_line_MHz": 0.391}, "Ge1": {"Vzz_1e21_V_per_m2": -1.51, "asymmetry": 0.18, "isotope": "73Ge", "quadrupole_coupling_size_MHz": 7.13, "highest_NQR_line_MHz": 1.19}, "Ge2": {"Vzz_1e21_V_per_m2": -1.43, "asymmetry": 0.96, "isotope": "73Ge", "quadrupole_coupling_size_MHz": 6.76, "highest_NQR_line_MHz": 1.04}, "S1": {"Vzz_1e21_V_per_m2": 13.9, "asymmetry": 0.03, "isotope": "33S", "quadrupole_coupling_size_MHz": 23.4, "highest_NQR_line_MHz": 11.7}, "S2": {"Vzz_1e21_V_per_m2": 14.0, "asymmetry": 0.06, "isotope": "33S", "quadrupole_coupling_size_MHz": 23.5, "highest_NQR_line_MHz": 11.7}, "S3": {"Vzz_1e21_V_per_m2": 12.9, "asymmetry": 0.05, "isotope": "33S", "quadrupole_coupling_size_MHz": 21.6, "highest_NQR_line_MHz": 10.8}, "S4": {"Vzz_1e21_V_per_m2": 3.28, "asymmetry": 0.63, "isotope": "33S", "quadrupole_coupling_size_MHz": 5.5, "highest_NQR_line_MHz": 2.93}, "S5": {"Vzz_1e21_V_per_m2": 13.5, "asymmetry": 0.1, "isotope": "33S", "quadrupole_coupling_size_MHz": 22.7, "highest_NQR_line_MHz": 11.4}, "S6": {"Vzz_1e21_V_per_m2": 4.23, "asymmetry": 0.99, "isotope": "33S", "quadrupole_coupling_size_MHz": 7.1, "highest_NQR_line_MHz": 4.09}, "S7": {"Vzz_1e21_V_per_m2": -3.47, "asymmetry": 0.79, "isotope": "33S", "quadrupole_coupling_size_MHz": 5.82, "highest_NQR_line_MHz": 3.19}, "S8": {"Vzz_1e21_V_per_m2": 12.9, "asymmetry": 0.16, "isotope": "33S", "quadrupole_coupling_size_MHz": 21.6, "highest_NQR_line_MHz": 10.9}, "S9": {"Vzz_1e21_V_per_m2": 3.14, "asymmetry": 0.62, "isotope": "33S", "quadrupole_coupling_size_MHz": 5.28, "highest_NQR_line_MHz": 2.8}, "S10": {"Vzz_1e21_V_per_m2": 13.1, "asymmetry": 0.17, "isotope": "33S", "quadrupole_coupling_size_MHz": 22.1, "highest_NQR_line_MHz": 11.1}, "S11": {"Vzz_1e21_V_per_m2": 13.3, "asymmetry": 0.08, "isotope": "33S", "quadrupole_coupling_size_MHz": 22.2, "highest_NQR_line_MHz": 11.1}, "S12": {"Vzz_1e21_V_per_m2": 12.9, "asymmetry": 0.17, "isotope": "33S", "quadrupole_coupling_size_MHz": 21.7, "highest_NQR_line_MHz": 10.9}, "S13": {"Vzz_1e21_V_per_m2": 4.36, "asymmetry": 0.99, "isotope": "33S", "quadrupole_coupling_size_MHz": 7.32, "highest_NQR_line_MHz": 4.21}, "S14": {"Vzz_1e21_V_per_m2": -3.46, "asymmetry": 0.95, "isotope": "33S", "quadrupole_coupling_size_MHz": 5.81, "highest_NQR_line_MHz": 3.31}}}, "structure": {"cell": {"a": 16.85, "c": 17.742}, "sites": [["Y", "9b", 0.0236, 0.1847, -0.0007], ["Y", "9b", 0.0224, 0.1948, 0.3426], ["Y", "9b", 0.0265, 0.1949, 0.6667], ["Y", "9b", 0.1611, 0.6864, 0.831], ["Y", "9b", 0.1642, 0.6949, 0.5105], ["Y", "9b", 0.1729, 0.6909, 0.167], ["Al", "3a", 0, 0, 0.2736], ["Al", "3a", 0, 0, 0.7739], ["Ge", "9b", 0.0042, 0.3367, 0.8108], ["Ge", "9b", 0.0002, 0.6621, 0.9774], ["S", "9b", 0.003, 0.6731, 0.4346], ["S", "9b", 0.0027, 0.3309, 0.9346], ["S", "9b", 0.0119, 0.5495, 0.9244], ["S", "9b", 0.0108, 0.1242, 0.2002], ["S", "9b", 0.0121, 0.5568, 0.5898], ["S", "9b", 0.0179, 0.1306, 0.8519], ["S", "9b", 0.0158, 0.1395, 0.5213], ["S", "9b", 0.0248, 0.5621, 0.26], ["S", "9b", 0.126, 0.1115, 0.7012], ["S", "9b", 0.1253, 0.3419, 0.092], ["S", "9b", 0.1251, 0.3528, 0.4254], ["S", "9b", 0.1308, 0.3548, 0.7571], ["S", "9b", 0.1287, 0.1149, 0.3521], ["S", "9b", 0.1392, 0.1233, 0.0194]], "relaxed_in": "r²SCAN", "starting_structure": "a calculated one from the Materials Project"}, "ground_state": {"method": "r²SCAN", "program": "dft", "energy_above_hull_meV_per_atom": 0, "magnetic_order": "none"}, "notes_on_the_results": {"notes": ["By Löwdin's projections, Al1's p orbital along the axis of Vzz holds 0.57 electrons, and the two across it 0.59 each on average; Al2's p orbital along the axis of Vzz holds 0.57 electrons, and the two across it 0.59 each on average. These counts move charge from anions to cations, so they compare only between sites with like neighbours, and to about 0.03 electron. In our tests an imbalance of under 0.2 electron followed the gradient poorly.", "Where the asymmetry is near 1, Vzz's sign and axis say little."]}, "run_times": {"this_property": ["r²SCAN single point with electric field gradients (68 atoms, 54 k-points): 2.8 min on 16 vCPUs (Intel Xeon).", "r²SCAN single point (68 atoms, 54 k-points): 2.1 min on 16 vCPUs (AMD EPYC).", "Together these used 79 vCPU-minutes."]}}